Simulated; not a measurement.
{"formula": "La2Au3Ge", "space_group": "Pmm2", "property": "relaxed structure and formation energy", "method": {"name": "r²SCAN", "program": "our DFT code", "known_error": "On alloys and other crystals with few anions or none in our tests, it missed measured formation enthalpies by 0.05 eV per atom and volumes by 1.5% on average. Its competing phases and elements may have used any of our builds. Put on one zero, their energies agreed within 0.13 meV per atom in nine of ten, but about one magnetic run in fifty ended in another state."}, "notes": ["A learned potential took the relaxation's first steps, and DFT finished it. No distortion of lower symmetry was looked for, except any that an order of spins or orbitals brings, so the crystal may be unstable against one.", "The values with spin–orbit coupling rest on a further run, with no atom moved. All the others leave it out. In our tests on six compounds, our DFT code and VASP differed by 0.01 eV per atom on average in the coupling's effect on the formation energy.", "The hull is built from a list of measured and predicted phases of these elements, in the same method. Most of those were relaxed by a learned potential and then loosely by DFT, which in a few left the potential's cell as it was.", "In our tests the cohesive energies of 22 transition metals missed by 0.4 eV per atom on average, and a compound carries its elements' errors in proportion.", "The states at the Fermi level are averaged over about 0.1 eV.", "A label such as La1 counts that element's sites, in the structure's order.", "The formation energy is relative to double hcp La, fcc Au and diamond Ge."], "structure": {"cell": {"a": 3.845, "b": 4.551, "c": 8.231}, "sites": [["La", "1a", 0, 0, 0], ["La", "1b", 0, 0.5, 0.4985], ["Au", "1c", 0.5, 0, 0.3399], ["Au", "1c", 0.5, 0, 0.6765], ["Au", "1d", 0.5, 0.5, 0.1505], ["Ge", "1d", 0.5, 0.5, 0.8294]], "relaxed_in": "r²SCAN", "before_relaxation": {"source": "a calculated one from the Alexandria database", "space_group": "Pmm2", "cell": {"a": 3.787, "b": 4.621, "c": 8.308}, "sites": [["La", "1a", 0, 0, 0], ["La", "1b", 0, 0.5, 0.4941], ["Au", "1c", 0.5, 0, 0.3378], ["Au", "1c", 0.5, 0, 0.6753], ["Au", "1d", 0.5, 0.5, 0.1497], ["Ge", "1d", 0.5, 0.5, 0.8273]]}}, "values": {"formation_energy_eV_per_atom": -0.901, "energy_above_hull_meV_per_atom": 30, "cohesive_energy_eV_per_atom": 4.57, "band_gap_eV": 0.0, "states_at_fermi_level_per_eV_per_atom": 0.53, "unenhanced_sommerfeld_coefficient_mJ_per_K2_per_mol_of_atoms": 1.24, "density_g_per_cm3": 10.85, "volume_Å3_per_atom": 24.01, "magnetic_order": "none", "formation_energy_with_spin_orbit_eV_per_atom": -0.924, "band_gap_with_spin_orbit_eV": 0.0, "states_at_fermi_level_with_spin_orbit_per_eV_per_atom": 0.49, "dimensions_of_bonding": 3, "is_polar": true, "nearest_neighbours_Å": {"Au–Ge": 2.6, "Au–Au": 2.76, "La–Au": 3.23}, "neighbours": {"La1": "8 Au (4 at 3.23, 2 at 3.28 and 2 at 3.39 Å), 4 Ge at 3.29 Å and 2 La at 3.84 Å", "La2": "10 Au (4 at 3.25, 4 at 3.32 and 2 at 3.45 Å), 2 Ge at 3.33 Å and 2 La at 3.84 Å", "Au1": "3 Au (2 at 2.76 and 1 at 2.77 Å) and 6 La (4 at 3.25 and 2 at 3.39 Å)", "Au2": "2 Ge at 2.60 Å, 1 Au at 2.77 Å and 6 La (2 at 3.28 and 4 at 3.32 Å)", "Au3": "1 Ge at 2.64 Å, 2 Au at 2.76 Å and 6 La (4 at 3.23 and 2 at 3.45 Å)", "Ge": "3 Au (2 at 2.60 and 1 at 2.64 Å) and 6 La (4 at 3.29 and 2 at 3.33 Å)"}, "shortest_distances_of_other_pairs_Å": {"Ge–Ge": 3.84}, "lowest_mixture_of_other_formulas": [{"formula": "LaAuGe", "space_group": "P6_3mc", "share_of_atoms": 0.5, "formation_energy_eV_per_atom": -0.977, "structure_is_from": "the Materials Project"}, {"formula": "LaAu2", "space_group": "P6/mmm", "share_of_atoms": 0.5, "formation_energy_eV_per_atom": -0.885, "structure_is_by_analogy": true}], "energy_above_that_mixture_meV_per_atom": 30}, "notes_on_the_results": {"notes": ["Another structure of this formula, one from Alexandria in space group Fmmm, lies 12 meV per atom below the crystal. That structure has a formation energy of −0.913 eV per atom and 24.2 Å³ per atom, and is listed with 12 atoms in its primitive cell. On its own mesh of k-points, that structure's gap is zero in r²SCAN.", "No lower state came from starting with parallel or opposed spins."]}, "run_times": {"relaxation_and_ground_state": ["The learned potential PET-MAD, first guess at the structure, which DFT may not use (6 atoms): 12 s on 4 vCPUs (AMD EPYC).", "Our DFT code, r²SCAN single point, 11 runs: from 11 s (6 atoms, 252 k-points, light settings) to 37 s (6 atoms, 64 k-points, spin-polarised) on 4 vCPUs, summing to 4.2 min.", "Our DFT code, r²SCAN single point, 2 runs (12 atoms, spin-polarised, light settings): 12 s (126 k-points) and 15 s (140 k-points) on 16 vCPUs (AMD EPYC).", "Our DFT code, r²SCAN relaxation (6 atoms, 252 k-points, 6 steps): 28 s on 4 vCPUs (AMD EPYC).", "Our DFT code, r²SCAN single point with band energies (6 atoms, 320 k-points, bands at 275 k-points): 10 s on 16 vCPUs (AMD EPYC).", "Our DFT code, r²SCAN single point with density of states (6 atoms, 120 k-points, 960-point k-mesh for the density of states): 26 s on 4 vCPUs (AMD EPYC).", "Our DFT code, r²SCAN+SOC single point with density of states (6 atoms, 120 k-points, 960-point k-mesh for the density of states): 27 s on 16 vCPUs (AMD EPYC).", "Together these used 38 vCPU-minutes."]}}